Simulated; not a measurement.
{"property": "binding of a point defect to a dislocation", "host": "BAs", "host_structure": "zinc-blende", "dislocation": "90° Shockley partial", "burgers_vector": "1/6⟨112⟩, 1.95 Å long", "line": "⟨110⟩", "glide_plane": "{111}", "core": "As core", "form": "glide set, with the double-period reconstruction", "defect": "Cu in place of B", "series": ["Substitutes for B, and its vacancy, at the 90° Shockley partial (As core; double period) in BAs, by defect", "Cu in place of B at the dislocations of BAs, by dislocation"], "definition": "The defect's energy in the perfect crystal less that at its best place found at the core, each over the same cell without it, so that a positive value means attraction. The defect is defined by the atoms added and removed, and may take any shape. The main value has the Fermi level 15% of the way up each method's own gap, which is about as near to the middle as the clean cores stay neutral in both r²SCAN and HSE06, and on each side the charge that HSE06 makes stable there, among those found. The cores' own bands keep their filling.", "cell": "A periodic cell of 576 atoms, 13.5 Å long along the line, has two straight dislocations of opposite sign, joined by a ribbon of intrinsic stacking fault. Each lies 17 Å from the nearest other, and the cell was strained to cancel its mean stress, except along the line. The two cores are chemically unlike, and can carry opposite charges, which shifts each one's electrostatic potential. One dislocation takes the defect.", "method": "Plane-wave PAW DFT in our DFT code, at 0 K, with no vibrations or spin–orbit coupling. Every run has a cutoff of 330 eV (the middle of its fade, and below the program's default for many elements), with our DFT code's larger frozen core for As, and Gaussian smearing of 0.01 eV. r²SCAN relaxed the structures, at its own lattice. The values in HSE06 and a dielectric-dependent r²SCAN hybrid (10.7% exact exchange, which is 1/ε∞ in r²SCAN) are single points on those. Each supercell's energy follows our DFT code's search for lower electronic states, magnetic ones included. The reference is a perfect supercell of 576 atoms with the same length along the line. Forces are under 0.02 eV/Å, at the k-point (¼, ¼, ¼). Charged cells have Kumagai and Oba's correction, with r²SCAN's static permittivity (a mean of 9.4), and the two cells are aligned by the potential at the atoms farthest from the cores. A charge counts only where our own test finds its carriers bound to the defect, and not spread through the cell or along a core. A carrier that only a hybrid's own relaxation would trap is missed.", "search": "At the core the learned potential PET-MAD made 65 relaxations, from unlike sites and from random leaps. At each charge of the main search another learned potential relaxed 45 starts. DFT relaxed 34 structures: the lowest of those and some sites picked for their strain or bonding, and at other charges its own lowest and some with a bond opened. The perfect crystal was searched likewise, with 9 in DFT.", "known_errors": "This kind of calculation missed its small check against measurements. In Si, r²SCAN binds neutral O 44% and neutral B 90% more strongly than measured, and neutral Au 53% more weakly, though measurements average over sites. A weaker check of sites, mostly against images of nitride alloys, passed with 9 of 10: in eight cases in GaN, AlN and diamond (four from one experiment) r²SCAN puts the solute on the observed side of the core, as its size alone would, and in GaN it picks the dislocation that gathers more Al, but not the one that gathers more Mg. Binding energies in other hosts, and the charge levels, are unchecked. In 15 repeats, a cell with 1.8 times the atoms changed r²SCAN's binding by 0.025 eV (3%) on average, and by up to 0.08 eV (20%) for a charged dopant in GaAs. In 5, a longer line changed it by 0.016 eV (1%) on average. In 29 random cases, two searches from different seeds, one twice as wide and neither with exchanges of atoms, gave main values within 0.05 eV in 25. For a vacancy and an interstitial in SiC they differed by 0.6 and 0.7 eV (19 and 66%). In 6 cases the energy at some charge differed by over 0.1 eV, so the other charges and the levels are less sure. On 67 bindings in 14 semiconductors, r²SCAN in VASP differed by 0.024 eV (2%) on average, and at most by 0.18 eV (43%), for Cu in InP. That leaves out five in which VASP ended in another spin state, and those in which it gave no value. In 58 tests of r²SCAN, PBEsol and RPBE on small cells, these settings gave forces within 0.5% of those at 600 eV with the default cores.", "doubts": ["A charged defect's binding here includes the electrostatic potential of a charged line, which depends on the distance to the other core, and in a real crystal on its screening.", "Some of these results are doubtful; see the notes after them."], "charge": {"at_the_core": -2, "in_the_perfect_crystal": 0}, "binding_energy_eV": {"r²SCAN": 2.17, "HSE06": 1.93, "dielectric-dependent r²SCAN hybrid": 1.92}, "agreement": "All find attraction. They span 0.25 eV, or 12% of their mean size.", "by_charge": {"+2": {"r²SCAN at the core": "leaves holes in a band", "r²SCAN in the perfect crystal": "4 As at 2.22–2.25 Å, 0.0 μB, and metastable, as freeing carriers to a band gains 0.16 eV"}, "+1": {"r²SCAN at the core": "leaves holes in a band", "r²SCAN in the perfect crystal": "4 As at 2.22–2.25 Å, 1.0 μB"}, "0": {"r²SCAN at the core": "4 As at 2.23–2.27 Å, 0.0 μB", "r²SCAN in the perfect crystal": "4 As at 2.23 Å, 0.0 μB", "binding_eV": {"r²SCAN": 1.84, "HSE06": 1.9}}, "−1": {"r²SCAN at the core": "4 As at 2.23–2.27 Å, 1.0 μB, and metastable, as freeing carriers to a band gains 0.06 eV", "r²SCAN in the perfect crystal": "4 As at 2.22–2.23 Å, 1.0 μB"}, "−2": {"r²SCAN at the core": "5 As at 2.27–2.70 Å, 0.0 μB", "r²SCAN in the perfect crystal": "4 As at 2.21 Å, 0.0 μB", "binding_eV": {"r²SCAN": 2.89, "HSE06": 2.83}}, "−3": {"r²SCAN at the core": "5 As at 2.26–2.71 Å, 1.0 μB, but not stable while the clean core is neutral, so the core itself may hold these carriers", "r²SCAN in the perfect crystal": "not calculated"}}, "charge_levels": {"about": "Transitions between the charges that count, in eV above the perfect crystal's valence edge, so with no shallow, hydrogen-like ones. HSE06 has only the charges that r²SCAN makes stable, or nearly so, in or near its gap, at the core or in the crystal. The core's are given only within the window in which the clean core stays neutral, as judged by the clean array's bands and by opening a bond to trap two carriers. Here it's narrowed by a deeper trap, which separate runs found by relaxing a guest's charged form without the guest.", "r²SCAN": {"crystal's_gap": 1.4, "in_the_perfect_crystal": {"0/−1": 0.32, "−1/−2": 0.82}, "window": [0.11, 0.23], "at_the_core": "none found", "binding_eV_with_the_Fermi_level_at_the_window's_ends": [1.97, 2.21]}, "HSE06": {"crystal's_gap": 1.84, "in_the_perfect_crystal": {"0/−1": 0.42, "−1/−2": 1.03}, "window": [0.13, 0.6], "at_the_core": {"0/−2": 0.26}, "binding_eV_with_the_Fermi_level_at_the_window's_ends": [1.9, 2.4]}}, "by_place": {"about": "r²SCAN's binding at each unlike place that it relaxed, with the charge 0 there and in the perfect crystal. It leaves out 7 where the defect didn't hold that charge or the other dislocation changed, which may be lower.", "columns": ["x from the core's middle (Å)", "y", "the clean site's volume (% over the crystal's)", "nearest atoms", "binding (eV)"], "rows": [[1.0, 0.2, 1.9, "4 As at 2.23–2.27 Å", 1.84], [-0.4, 0.1, 1.2, "4 As at 2.22–2.27 Å", 1.74], [9.1, 8.4, 0.3, "4 As at 2.22–2.24 Å", 0.1, "between the dislocations"], [-2.6, -2.8, -4.3, "4 As at 2.19–2.22 Å", -0.1]]}, "structures_in_r²SCAN": {"about": "Of the main states. Atoms are given in Å from the guest, with z along the line, and at the core y normal to {111}. The crystal's nearest neighbours are 2.07 Å apart. A Löwdin charge depends on its basis, and suits only a comparison of the two places.", "clean_core": {"period_ang": 6.77, "in_6.77_ang_of_line": {"rings_of_3_4_5_or_7_atoms": {"5": 4, "7": 8}, "atoms_without_their_four_usual_neighbours": {"As bonded to 1 As and 3 B": 4}}, "shortest_and_longest_bonds_ang": {"B–As": [2.02, 2.24], "As–As": [2.54, 2.55]}, "least_and_greatest_bond_angle_deg": [94, 134]}, "at_the_core": {"ang_from_the_core's_middle": 0.2, "side": "level with its middle", "clean_site's_Voronoi_volume_percent_over_the_crystal's": 1.2, "clean_site's_neighbours": {"As": 4}, "electron's_potential_energy_at_the_clean_site_over_the_far_atoms'_eV": -0.84, "nearest_atoms": "5 As at 2.27–2.70 Å", "ang_off_its_site": 0.53, "host_atoms_that_moved_over_0.3_bonds": 2, "Lowdin_charge_e": 0.8, "moment_added_to_the_cell_muB": 0.0, "charge_correction_eV": 0.36, "atoms": ["Cu 0.00 0.00 0.00", "As -0.15 -0.72 2.15", "As -0.16 -0.72 -2.15", "As 0.27 2.30 0.00", "As -2.38 -0.63 0.00", "As 2.64 -0.57 0.01", "B 0.17 -2.71 -1.79", "B 0.17 -2.71 1.79", "B -0.75 2.91 1.70", "B -0.75 2.91 -1.70", "As 1.09 -3.29 0.00", "B 0.92 0.20 -3.53", "B 0.92 0.20 3.53", "B -3.28 0.15 -1.66", "B -3.28 0.15 1.66"]}, "in_the_perfect_crystal": {"nearest_atoms": "4 As at 2.23 Å", "ang_off_its_site": 0.0, "host_atoms_that_moved_over_0.3_bonds": 0, "Lowdin_charge_e": 0.79, "moment_added_to_the_cell_muB": 0.0, "relaxation_volume_from_the_cell's_pressure_ang3": 10.7, "atoms": ["Cu 0.00 0.00 0.00", "As 1.04 -0.82 1.79", "As -0.04 2.23 -0.08", "As -2.12 -0.71 0.07", "As 1.12 -0.70 -1.80", "B 0.00 -0.03 3.39", "B -1.00 2.78 1.67", "B 0.02 0.01 -3.39", "B 1.01 -2.77 -1.69", "B -2.95 0.01 -1.67", "B 2.94 -0.03 1.69", "B -1.97 -2.77 0.03", "B 1.95 2.78 -0.03", "B -3.02 -0.01 1.74", "B -1.00 2.85 -1.74", "B 1.01 -2.84 1.75", "B 3.02 -0.01 -1.75"]}}, "notes_on_the_results": {"doubts": ["Atoms over two bonds from the defect moved by up to 0.9 Å, so the core has shifted or been rebuilt, and the value holds for one defect in each 14 Å of line.", "Our DFT code warned of gap_may_close in HSE06 and the dielectric-dependent r²SCAN hybrid."]}, "run_times": ["r²SCAN relaxation of the host alone in the dipole's cell, with a search for lower electronic states, in our DFT code (576 atoms): 20 s on one H100.", "a search of a defect's sites and shapes, with the learned potential PET-MAD, 2 runs (576 atoms): 267 to 403 s each on 16 vCPUs (AMD EPYC 9755).", "r²SCAN relaxation of the defect in the dipole's cell, with a search for lower electronic states, in our DFT code, 34 runs (576 atoms): 28 to 97 s each on one H100.", "relaxations with a learned potential, and not DFT, 11 runs (576 atoms): 4 to 13 s each on one shared H100.", "r²SCAN relaxation of the host after the guest has left, in the dipole's cell, with a search for lower electronic states, in our DFT code, 4 runs (576 atoms): 21 to 25 s each on one H100.", "HSE06 single point of the defect in the dipole's cell, with a search for lower electronic states, in our DFT code, 3 runs (576 atoms): 46 to 53 s each on one H100.", "HSE06 single point of the host alone in the dipole's cell, with a search for lower electronic states, in our DFT code (576 atoms): 34 s on one H100.", "r²SCAN relaxation of carriers that the clean core traps, in the dipole's cell, with a search for lower electronic states, in our DFT code, 2 runs (576 atoms): 22 s each on one H100.", "HSE06 single point of carriers that the clean core traps, in the dipole's cell, with a search for lower electronic states, in our DFT code (576 atoms): 34 s on one H100.", "dielectric-dependent r²SCAN hybrid single point of the defect in the dipole's cell, with a search for lower electronic states, in our DFT code (576 atoms): 53 s on one H100.", "dielectric-dependent r²SCAN hybrid single point of the host alone in the dipole's cell, with a search for lower electronic states, in our DFT code (576 atoms): 42 s on one H100.", "r²SCAN relaxation of the host alone in the perfect supercell, with a search for lower electronic states, in our DFT code (576 atoms): 20 s on one H100.", "r²SCAN relaxation of the defect in the perfect supercell, with a search for lower electronic states, in our DFT code, 9 runs (576 atoms): 29 to 80 s each on one H100.", "HSE06 single point of the defect in the perfect supercell, with a search for lower electronic states, in our DFT code, 5 runs (576 atoms): 47 to 512 s each on one H100.", "HSE06 single point of the host alone in the perfect supercell, with a search for lower electronic states, in our DFT code (576 atoms): 38 s on one H100.", "dielectric-dependent r²SCAN hybrid single point of the defect in the perfect supercell, with a search for lower electronic states, in our DFT code (576 atoms): 361 s on one H100.", "dielectric-dependent r²SCAN hybrid single point of the host alone in the perfect supercell, with a search for lower electronic states, in our DFT code (576 atoms): 47 s on one H100."]}